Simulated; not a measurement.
{"formula": "BaHfF6", "space_group": "Cmme", "property": "point defect", "of": {"defect": "interstitial Ba"}, "method": {"name": "HSE06 supercell at one k-point, with the atoms held where r²SCAN left them after a search in PBEsol, and corrected for its size", "program": "VASP 6.6.1, with our DFT code for the band gap and the permittivities, and pydefect 0.10.1 for the correction"}, "notes": ["Charges from +2 to −2 were calculated, in a supercell of 96 atoms whose images lie 10.9 Å apart. There, at one mean-value k-point, away from Γ, VASP relaxed twelve defect structures with PBEsol, and then, with r²SCAN, the best at each charge that the defect held. A relaxation stops, often at its first step in the second functional, once it is predicted to gain under 4 meV more in the first or 8 meV in the second, and that gain is counted. One that runs out of steps may have up to 50 meV left. The size correction (after Kumagai and Oba) uses a static permittivity of 8.2 to 13.3 by axis.", "Only its likeliest places were calculated, so a lower one may have been missed. Only the nearest neighbours are listed, so longer bonds may be left out.", "The remaining notes are on the crystal's structure and ground state.", "The gap of a halide in r²SCAN is typically 25 to 35% too narrow, by our tests.", "With spin–orbit coupling a gap in r²SCAN is usually too narrow, so it needn't be nearer the real one than the gap without."], "caution": "Some of these results are doubtful; see the notes after them.", "values": {"host_band_gap_eV": 9.53, "stable_charges": [2, 1, 0], "further_charges_may_be_stable": true, "transition_levels": [{"charges": "+2/+1", "above_valence_band_eV": 7.79, "below_conduction_band_eV": 1.73}, {"charges": "+1/0", "above_valence_band_eV": 8.08, "below_conduction_band_eV": 1.45}]}, "structure": {"cell": {"a": 7.578, "b": 11.487, "c": 5.459}, "sites": [["Ba", "4g", 0, 0.25, 0.4375], ["Hf", "4a", 0.25, 0, 0], ["F", "8m", 0, 0.0656, 0.1571], ["F", "16o", 0.1922, 0.1259, 0.7525]], "relaxed_in": "r²SCAN", "starting_structure": "a calculated one from the Materials Project"}, "ground_state": {"method": "r²SCAN", "program": "our DFT code", "energy_above_hull_meV_per_atom": 9, "magnetic_order": "none"}, "notes_on_the_results": {"notes": ["VASP then ran HSE06 on five of the defect's structures and on the perfect cell, with the atoms held. Those are the states that were stable in r²SCAN or might become so, and the hybrid hasn't tested any other charge. The valence-band top is the perfect cell's highest level, moved by r²SCAN's step from its k-point to the true top, and the gap of 9.5 eV is HSE06's by our DFT code. These values leave out spin–orbit coupling, which narrows the ground state's gap by 0.13 eV.", "The study in r²SCAN has these doubts. A charge more negative than 0 would be unusual for this defect, and isn't counted. Whether a charge more negative than 0 is stable isn't known, since that turns on an energy that this method can't give. The hybrid ran only on its structures, so a level beside a charge of −2 isn't settled here either.", "As the Fermi level rises through the gap, the defect's charge seems to go from +2 to +1, then 0, then −2. (+2/+1) lies 7.79 eV above the valence-band top and 1.73 eV below the conduction-band bottom. (+1/0) lies 8.08 eV above the valence-band top and 1.45 eV below the conduction-band bottom. (0/−2) isn't settled, and came out 8.93 eV above the valence-band top and 0.60 eV below the conduction-band bottom. It takes more than one electron at once, but there the charge −1 lies 0.09 eV higher, so near that a negative U isn't shown.", "Counting from the valence-band top, the study from r²SCAN's energies, in the same gap, has (+2/+1) at 7.71 eV; (+1/0) at 7.86 eV; (0/−2) at 8.86 eV. Not all of that study's levels are settled.", "At a charge of +2, it has 10 F at 2.49 to 2.83 Å. At a charge of +1, with one unpaired electron and 88% of the atoms' spin on two Hf and one Ba, it has 8 F at 2.55 to 2.64 Å. At a charge of 0, it has 10 F at 2.58 to 3.13 Å and 2 Hf at 3.00 Å. At a charge of −2, it has 7 F at 2.55 to 2.93 Å and 1 Hf at 2.96 Å, and 2 F atoms have moved 2.2 to 2.7 Å away from it.", "At a charge of −2 the defect has more electrons than its kind usually holds. The extra electrons may be trapped on the host's atoms beside it, and no run shows whether they would be lower if trapped far away.", "HSE06 often makes so wide a gap too narrow, by a few tenths of an eV or, in the widest, by over 2 eV, so levels may lie further from one edge or both than is given, and one just inside the true gap may be missed.", "The remaining notes are on the crystal's structure and ground state.", "The crystal lies 9 meV per atom above another structure of this formula, one built by analogy with a form of BaZrF₆, in space group P2_1/c."], "on_the_method": {"known_error": "This sort of defect wasn't checked systematically, but donors' levels deeper than 0.1 eV were 0.3 eV from measured ones on average, and anion vacancies' 0.5 eV."}}, "run_times": {"this_property": ["Our DFT code, r²SCAN single point (16 atoms, 48 k-points): 10 s on 4 vCPUs (AMD EPYC).", "Our DFT code, HSE06 single point with band energies (16 atoms, 36 k-points, bands at 4 k-points): 68 s on 16 vCPUs (AMD EPYC).", "Our DFT code, r²SCAN single point with band energies (16 atoms, 90 k-points, bands at 4 k-points): 14 s on 4 vCPUs (AMD EPYC).", "Our DFT code, r²SCAN DFPT Γ-point phonons, permittivity and Born charges with their ground state (16 atoms, 48 k-points, further k-points of its own for the field's response): 31 s on 16 vCPUs (AMD EPYC).", "pydefect, finite-size charge corrections, 18 runs: 2 to 3 s each on 4 vCPUs, summing to 40 s.", "Its runs, timed or not, include those on the perfect crystal, and the semilocal search for the defect's structures."]}}